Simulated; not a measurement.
{"formula": "CdSb2O6", "space_group": "P-31m", "property": "Seebeck coefficient against doping and temperature", "of": {"carriers": "holes"}, "method": {"name": "Boltzmann equation at a constant relaxation time, on r²SCAN's bands with spin–orbit coupling", "program": "The DFT code and BoltzTraP2 26.3.1", "known_error": "In our only tests with gaps over 1 eV in r²SCAN, on three oxides and TiCoSb, whose gaps reach 2.2 eV, it fell short of all 14 measured coefficients, typically by a third."}, "notes": ["BoltzTraP2 interpolated the bands from 156 k-points that symmetry leaves distinct, and misses further points near the edges by about 2 meV.", "Each mass is that of one parabolic band with as many holes and the same conductivity or Seebeck coefficient.", "The values without an axis are for grains of all orientations side by side.", "While one sign of carrier conducts, the coefficient depends on how the relaxation time changes with energy, and not on its length. The second set of values has scattering in proportion to the density of states, which in doped crystals missed measurements by more, nearly always falling short, and sometimes had the wrong sign.", "Doping only moves the Fermi level in the static crystal's bands, which is crude at 10²¹ per cm³. Phonon drag and polarons are left out, and whether the crystal can be so doped or so heated isn't calculated.", "The remaining notes are on the crystal's structure and ground state.", "The gap of an oxide of Zn, Cd, In or tetravalent Sn in r²SCAN is often half the real one."], "caution": "Some of these results are doubtful; see the notes after them.", "structure": {"cell": {"a": 5.26, "c": 4.827}, "sites": [["Cd", "1a", 0, 0, 0], ["Sb", "2d", "1/3", "2/3", 0.5], ["O", "6k", 0.3657, 0, 0.2764]], "relaxed_in": "r²SCAN", "starting_structure": "a calculated one from the Materials Project"}, "values": {"net_doping_per_cm3": [1e+18, 1e+19, 1e+20, 1e+21], "seebeck_coefficient_microvolt_per_K": {"300 K": [794, 596, 398, 202], "600 K": [869, 671, 473, 276], "900 K": [915, 716, 518, 321]}, "seebeck_coefficient_with_scattering_by_density_of_states_microvolt_per_K": {"300 K": [757, 559, 361, 168], "600 K": [838, 639, 441, 246], "900 K": [893, 695, 497, 301]}, "seebeck_coefficient_by_axis_microvolt_per_K": {"a": {"300 K": [818, 620, 422, 228], "600 K": [912, 714, 516, 320], "900 K": [950, 752, 554, 356]}, "c": {"300 K": [788, 589, 391, 195], "600 K": [852, 654, 456, 258], "900 K": [896, 698, 499, 302]}}, "conductivity_over_relaxation_time_1e18_per_ohm_m_s": {"300 K": [0.0064, 0.064, 0.64, 6.2], "600 K": [0.0051, 0.051, 0.51, 5.0], "900 K": [0.0044, 0.044, 0.44, 4.3]}, "conductivity_over_relaxation_time_by_axis_1e18_per_ohm_m_s": {"a": {"300 K": [0.0021, 0.021, 0.21, 2.1], "600 K": [0.0022, 0.022, 0.22, 2.2], "900 K": [0.0023, 0.023, 0.23, 2.3]}, "c": {"300 K": [0.015, 0.15, 1.5, 14], "600 K": [0.011, 0.11, 1.1, 10], "900 K": [0.0087, 0.087, 0.87, 8.4]}}, "fermi_level_below_the_valence_band_top_eV": {"300 K": [-0.18, -0.12, -0.06, 0.0], "600 K": [-0.42, -0.3, -0.18, -0.05], "900 K": [-0.67, -0.49, -0.31, -0.13]}, "conductivity_mass_in_electron_masses": {"300 K": [4.4, 4.4, 4.4, 4.6], "600 K": [5.5, 5.5, 5.5, 5.7], "900 K": [6.4, 6.4, 6.4, 6.5]}, "seebeck_mass_in_electron_masses": {"300 K": [10, 10, 10, 9.8], "600 K": [9.2, 9.2, 9.2, 9.1], "900 K": [8.7, 8.7, 8.7, 8.7]}, "highest_power_factor_over_relaxation_time_1e10_W_per_m_K2_s": {"300 K": 25, "600 K": 38, "900 K": 45}, "doping_at_that_power_factor_per_cm3": {"300 K": 1e+21, "600 K": 1e+21, "900 K": 1e+21}, "seebeck_coefficient_at_that_power_factor_microvolt_per_K": {"300 K": 202, "600 K": 276, "900 K": 321}, "gap_of_these_bands_eV": 2.43}, "ground_state": {"method": "r²SCAN", "program": "dft", "energy_above_hull_meV_per_atom": 0, "magnetic_order": "none"}, "notes_on_the_results": {"notes": ["The bands have a gap of 2.43 eV, against a gap of 2.42 eV without spin–orbit coupling.", "Within 0.3 eV of their top, the valence bands have maxima at a point near k = (0.36, 0.29, 0.33) (2 valleys), at a point near k = (0.33, 0.33, 0.18) (2 valleys, 0.14 eV lower), at M (3 valleys, 0.17 eV lower), at a point near k = (0.67, −0.33, 0.2) (2 valleys, 0.19 eV lower) and further off at other points. Here k is in the reciprocal axes of the conventional cell. Valleys with a barrier of under 15 meV between them count as one.", "The highest power factor is sought among the dopings of 10¹⁷ to 10²¹ per cm³ that give the coefficient the carriers' own sign, and leave the Fermi level within 0.5 eV of the gap. At 300, 600 and 900 K it is still rising at one of those limits."]}, "run_times": {"this_property": ["r²SCAN+SOC single point with band energies, 2 runs (9 atoms, 96 k-points): 5 s (bands at 52 k-points) and 14 s (bands at 138 k-points) on 16 vCPUs (AMD EPYC).", "r²SCAN+SOC single point with band energies (9 atoms, 96 k-points, bands at 6 k-points): 8 s on 4 vCPUs (AMD EPYC).", "BoltzTraP2, band interpolation and Boltzmann transport (9 atoms, 9 bands, 156 irreducible k-points): 11 s on 4 vCPUs (AMD EPYC).", "BoltzTraP2, band interpolation and search for valleys (9 atoms, 9 bands, 156 irreducible k-points): 5 s on 4 vCPUs (AMD EPYC).", "Together these used 6.7 vCPU-minutes."]}}